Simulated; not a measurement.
{"formula": "Bi4Ti3O12", "space_group": "Pc", "property": "point defect", "of": {"defect": "Ti on Bi's site", "site": ["Bi", "2a", 0.4459, 0.2464, 0.7437]}, "method": {"name": "r²SCAN supercell at one k-point, searched from several starting structures in PBEsol, relaxed in VASP, given its energies by single points in our DFT code, corrected for its size, and set against HSE06's band edges", "program": "VASP 6.6.1 for the supercells' structures, with our DFT code for their energies, our DFT code for the band edges and the permittivity, our DFT code for the search for higher spins, and pydefect 0.10.1 for the correction", "known_error": "This sort of defect wasn't checked systematically, but donors' levels deeper than 0.1 eV were 0.4 eV from measured ones on average, and anion vacancies' 0.6 eV; formation energies were 0.5 eV off for Schottky and Frenkel pairs, nearly all in halides, and a like calculation of neutral oxygen vacancies was 0.8 eV off. All those tests but the oxygen vacancies' had VASP's energies for the supercells, and not our DFT code's. For those energies the cells weren't relaxed again in our DFT code, which would usually change the energies only slightly. A capture's relaxation and emission peak are more sensitive to that."}, "notes": ["Where Ti has a partly filled d or f shell, its levels are less sure, since r²SCAN misplaces such a shell.", "The remaining notes are on the crystal's structure and ground state.", "With spin–orbit coupling a gap in r²SCAN is usually too narrow, so it needn't be nearer the real one than the gap without."], "caution": "Some of these results are doubtful; see the notes after them.", "structure": {"cell": {"a": 16.789, "b": 5.41, "c": 5.464, "beta": 99.33}, "sites": [["Bi", "2a", 0, 0.227, 0], ["Bi", "2a", 0.154, 0.2712, 0.5815], ["Bi", "2a", 0.4459, 0.2464, 0.7437], ["Bi", "2a", 0.7114, 0.25, 0.8803], ["Ti", "2a", 0.3225, 0.2508, 0.2317], ["Ti", "2a", 0.5814, 0.2524, 0.3573], ["Ti", "2a", 0.8346, 0.252, 0.49], ["O", "2a", 0.0782, 0.4896, 0.8176], ["O", "2a", 0.0784, 0.01, 0.3177], ["O", "2a", 0.2183, 0.3041, 0.1861], ["O", "2a", 0.3347, 0.0352, 0.5378], ["O", "2a", 0.3584, 0.4838, 1.0006], ["O", "2a", 0.4656, 0.1856, 0.348], ["O", "2a", 0.5661, 0.4633, 0.6677], ["O", "2a", 0.6004, 0.0267, 0.1244], ["O", "2a", 0.6983, 0.3229, 0.4671], ["O", "2a", 0.8001, 0.0282, 0.2177], ["O", "2a", 0.8276, 0.4515, 0.8026], ["O", "2a", 0.9397, 0.191, 0.5527]], "relaxed_in": "r²SCAN", "starting_structure": "a calculated one from the Materials Project"}, "values": {"host_band_gap_eV": 3.83, "stable_charges": null, "transition_levels": [{"charges": "+1/0", "above_valence_band_eV": 3.01, "below_conduction_band_eV": 0.82}, {"charges": "0/-1", "above_valence_band_eV": null, "below_conduction_band_eV": null}], "formation_energy_with_fermi_level_at_valence_band_top_eV": {"+1": -1.0, "0": 2.01, "-1": null}, "formation_energy_with_fermi_level_in_mid_gap_eV": 0.92, "growth_for_these_energies": {"favours_the_defect": "most", "chemical_potentials_from_elements_at_0_K_eV": {"Ti": -5.52, "Bi": 0.0}, "in_equilibrium_with": ["elemental Bi", "solid Bi₂Ti₄O₁₁ from the Materials Project"]}, "opposite_growth": {"chemical_potentials_from_elements_at_0_K_eV": {"Ti": -7.99, "Bi": -1.58}, "in_equilibrium_with": ["O₂ gas at 1000 K and 1 bar", "solid Bi₁₂TiO₂₀ from the Materials Project"], "adds_to_formation_energy_eV": 0.89}, "unpaired_electrons": {"+1": 0, "0": 1, "-1": null}, "capture_of_a_carrier": {"charge_before": 0, "captures": "hole", "zero_phonon_line_eV": 3.01, "relaxation_energy_eV": 0.84, "mean_phonon_energy_meV": 66, "huang_rhys_factor": null, "classical_barrier_to_nonradiative_capture_eV": null, "emission_peak_if_radiative_eV": 2.17, "emission_width_at_300_K_eV": 0.6}}, "ground_state": {"method": "r²SCAN", "program": "our DFT code", "energy_above_hull_meV_per_atom": 0, "magnetic_order": "none"}, "notes_on_the_results": {"notes": ["Charges from +1 to −1 were calculated, in a supercell of 152 atoms whose images lie 10.9 Å apart. There, at one mean-value k-point, away from Γ, VASP relaxed 13 defect structures with PBEsol, and then, with r²SCAN, the best at each charge that the defect held. A relaxation stops, often at its first step in the second functional, once it is predicted to gain under 4 meV more in the first or 8 meV in the second, and that gain is counted. One that runs out of steps may have up to 50 meV left. The size correction (after Kumagai and Oba) uses a static permittivity of 51 to 102 by axis. Of three sites it is on the one that is lowest at a charge of +1, by 0.25 and 0.25 eV in PBEsol. Its other charges were started only there, and on another site its levels may differ. Of the four sites that Bi has, only three were calculated.", "Aligned by the mean electrostatic potential, HSE06's valence-band top lies 0.55 eV below r²SCAN's, and its conduction-band bottom 0.50 eV above r²SCAN's, whose gap is 2.77 eV with the supercell's settings. These values leave out spin–orbit coupling, which narrows the ground state's gap by 0.13 eV. Unless it is said below, a deep level stays put while those edges move, so its depth changes by that edge's shift.", "The formation energies and levels are from single points in our DFT code with r²SCAN, at the same k-point, on the structures that VASP relaxed: the perfect cell's and the defect's at charges of +1, 0 and −1. The elements' energies are our DFT code's too, as the chemical potentials are. The structures, the spins, the orbitals that decide which states count and the relaxation that follows a capture are VASP's. So are r²SCAN's own gap and band edges above, and the energy by which the perfect crystal traps a carrier, which therefore compares only roughly with the energies here.", "At a charge of +1, it has 6 O at 1.91 to 2.16 Å, where Bi had 6 O at 2.26 to 2.54 Å, and lies 0.3 Å off the site. At a charge of 0, with one unpaired electron and 82% of the atoms' spin on one Ti, it has 6 O at 2.03 to 2.26 Å, where Bi had 6 O at 2.26 to 2.54 Å, and lies 0.3 Å off the site. At a charge of −1, it has 6 O at 2.03 to 2.20 Å, where Bi had 6 O at 2.26 to 2.54 Å, and lies 0.3 Å off the site.", "Where a closed shell's last filled and first empty orbitals lay close in energy and were at least partly localised, our DFT code relaxed it in r²SCAN both without spin and as a triplet. For the charge of −1, where they lay 0.17 eV apart, the triplet puts an electron into the conduction band, and so isn't counted as a state of the defect; its total energy is 0.37 eV lower than the closed shell's. With the true, wider gap the defect might hold such a triplet, so the spin at −1 is unsure in r²SCAN. No state with opposed spins and no net moment was sought.", "For the charge of −1 the higher spin is passed over only for how its spread carriers are counted. With the true, wider gap the defect might hold them otherwise than in r²SCAN, and that spin might then be the lower. So the energy at a charge of −1 turns on that, and isn't settled. That leaves the list of stable charges and the level (0/−1) unsettled.", "At a charge of 0 the defect can capture a hole from the valence-band top, which frees 3.01 eV. The atoms then move, by 2.3 amu^½ Å in mass-weighted distance, and give 0.84 eV to phonons, so the emission peaks at 2.17 eV. Of that relaxation, 0.21 eV is the correction for the cell's size, mostly for the ions' polarisation beyond it. The motion and its forces are only those within the cell. By the forces that set off that motion, the phonons' mean energy is 66 meV. That makes the band 0.56 eV wide at half its height in the cold, and 0.60 eV at 300 K. The classical barrier to capture and the Huang–Rhys factor are too sensitive to the small forces that were left on the initial structure to be given. Any error in HSE06's gap passes into these energies. Stiff modes rule the phonons' mean energy, so a Huang–Rhys factor made from it would be a lower bound. This isn't the light of a transition within Ti's own d or f shells, which wasn't calculated. The hole is taken from its band's edge, though by this method it first traps itself in this crystal, by 0.35 eV, which would lower the zero-phonon line by as much. In our tests in GaN, this method's emission peaks were 0.15 to 0.9 eV too low.", "These numbers aren't settled, and are only for information. The charges that came out stable are +1, 0 and −1. With the Fermi level at the valence-band top, the formation energy came out at 5.78 eV at a charge of −1. Counted from the valence-band top, the runs put the level (0/−1) at 3.77 eV.", "O₂ is taken as no richer than at 1000 K and 1 bar, and all else is at 0 K. With the Fermi level less than 1.00 eV above the valence-band top its energy is below zero, so it would form until it had pushed the Fermi level back.", "By this method, the last electron at a charge of −1 is bound hardly more deeply, if at all, than one that traps itself in the perfect crystal, which gains 0.25 eV with its self-interaction avoided. So it may belong or pass to the host, and that charge may not be stable. Each charge's spin was chosen at a k-point that splits degenerate levels, and in PBEsol unless another came close there or a triplet was run as above, so a higher one may be the true one. Only the nearest neighbours are listed, so longer bonds may be left out. In such a compound of Bi and Ti, HSE06's gap may be too wide as well as too narrow, and the levels' depths err with it. The edges' error also passes into the formation energies of charged states, and of those with a shallow or localised carrier.", "The remaining notes are on the crystal's structure and ground state.", "The ground state's band edges weren't searched for again with spin–orbit coupling, so its gap with that may be too wide.", "Without spin–orbit coupling, a wide gap in r²SCAN of an oxide of Bi is typically within about 10% of the measured edge of absorption."]}, "run_times": {"this_property": ["Our DFT code, r²SCAN single point, 5 runs: from 41 s (38 atoms, 24 k-points) to 8.2 min (152 atoms, 1 k-point, spin-polarised) on 4 vCPUs, summing to 24 min.", "Our DFT code, HSE06 single point with band energies (38 atoms, 30 k-points, bands at 4 k-points): 5.2 min on 32 vCPUs (AMD EPYC).", "Our DFT code, r²SCAN single point with band energies (38 atoms, 50 k-points, bands at 4 k-points): 23 s on 16 vCPUs (AMD EPYC).", "Our DFT code, r²SCAN DFPT Γ-point phonons, permittivity and Born charges with their ground state (38 atoms, 40 k-points, further k-points of its own for the field's response): 6.8 min on 16 vCPUs (AMD EPYC).", "Our DFT code, r²SCAN DFPT Γ-point phonons with their ground state (38 atoms, 120 k-points): 25 min on 16 vCPUs (AMD EPYC).", "pydefect, finite-size charge corrections, 16 runs: 2 to 6 s each on 4 vCPUs, summing to 50 s.", "Our DFT code, r²SCAN relaxation of a supercell's atoms, to compare its spins (152 atoms, 1 k-point, 6 steps): 8.3 min on 4 vCPUs (Intel Xeon).", "Our DFT code, r²SCAN relaxation of a supercell's atoms, to compare its spins (152 atoms, 1 k-point, spin-polarised, 7 steps): 11 min on 16 vCPUs (Intel Xeon).", "Its runs, timed or not, include those on the perfect crystal, and any on an element, but not those behind its hull of competing phases."]}}